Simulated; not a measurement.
{"formula": "AgNiCoF6", "space_group": "C2/c", "property": "dielectric response", "method": {"name": "r²SCAN+U (U = 2.4 eV on Ni and 2.3 eV on Co) finite displacements for the vibrations and the Born charges, by forces and Berry phases, and HSE06 perturbation theory for the electronic permittivity, at 0 K, in its magnetic order", "program": "dft", "known_error": "In our tests of this method on magnetic insulators in which HSE06 gave a value, most of them with a U, the electronic permittivity was typically 5% from the measured one (12 crystals, whose mean errors reached 10%), and the static one typically 7% (15, many measured at room temperature, whose mean errors reached 21%)."}, "notes": ["Perturbation theory here doesn't take r²SCAN with spin, so the electronic permittivity is HSE06's, on the same structure.", "The indices and the reflectance, at normal incidence, hold well below the gap and above the vibrations, and the polarisability is by Clausius and Mossotti's relation. A single permittivity is a mean over directions, and the single index and the reflectance follow from the mean electronic permittivity. The principal indices are listed lowest first, and the birefringence is their spread.", "Tensors have x along a and y in the plane of a and b, and a Born tensor is that of the atom at its site's listed position, with a row for each direction of the field. An element's sites are numbered in the structure's order.", "The listed frequencies are harmonic, at Γ and transverse, with each degenerate set given once. Stability away from Γ wasn't calculated.", "The remaining notes are on the crystal's structure and ground state.", "The crystal's structure is within 0.1 Å of space group P-31c.", "In our tests on five chlorides and bromides, the gap in r²SCAN with a U was up to 1.5 eV too narrow. We have tested no fluoride, whose gap may be several eV too narrow.", "r²SCAN+U can choose the wrong magnetic order, or give one to a crystal that really has none.", "With a U, an order of the d orbitals can distort a crystal far more than it really does."], "caution": "Some of these results are doubtful; see the notes after them.", "structure": {"cell": {"a": 5.242, "b": 9.094, "c": 10.004, "beta": 90.52}, "sites": [["Ag", "4a", 0, 0, 0], ["Ni", "4e", 0, 0.3301, 0.25], ["Co", "4e", 0, 0.6653, 0.25], ["F", "8f", 0.1343, 0.4963, 0.8537], ["F", "8f", 0.1761, 0.1882, 0.8547], ["F", "8f", 0.1912, 0.1803, 0.3569]], "relaxed_in": "r²SCAN+U (U = 2.4 eV on Ni and 2.3 eV on Co)", "starting_structure": "a calculated one from the Alexandria database"}, "values": {"static_permittivity": 6.58, "electronic_permittivity": 2.97, "ionic_permittivity": 3.61, "refractive_index": 1.72, "principal_refractive_indices": [1.69, 1.731, 1.752], "birefringence": 0.063, "reflectance_below_the_gap": 0.071, "electronic_polarisability_Å3_per_formula_unit": 11.3, "static_permittivity_tensor": [[6.31, 0, 0.36], [0, 7.16, 0], [0.36, 0, 6.28]], "electronic_permittivity_tensor": [[3.03, 0, 0.08], [0, 3.0, 0], [0.08, 0, 2.89]], "born_charges_e": [{"site": "Ag", "mean": 1.08, "tensor": [[0.9, 0.47, -0.07], [-0.44, 1.22, -0.45], [-0.27, -0.09, 1.12]]}, {"site": "Ni", "mean": 2.08, "tensor": [[2.42, 0, -0.08], [0, 2.64, 0], [-0.27, 0, 1.19]]}, {"site": "Co", "mean": 3.63, "tensor": [[3.64, 0, 0.58], [0, 3.69, 0], [0.59, 0, 3.55]]}, {"site": "F1", "mean": -1.09, "tensor": [[-0.67, -0.45, -0.48], [0.17, -1.51, 0.07], [-0.41, -0.89, -1.1]]}, {"site": "F2", "mean": -1.2, "tensor": [[-1.36, 0.29, -0.02], [0.49, -1.35, 0.65], [-0.01, 0.3, -0.89]]}, {"site": "F3", "mean": -1.1, "tensor": [[-1.45, 0.53, 0.29], [0.57, -0.91, -0.21], [0.39, -0.01, -0.94]]}], "infrared_active_frequencies_cm-1": [79, 80, 90, 103, 107, 108, 126, 131, 157, 193, 193, 202, 203, 216, 267, 274, 301, 325, 348, 373, 383, 387, 424, 439, 452, 460, 473], "permittivity_that_each_adds": [0.08, 0.0, 0.46, 0.16, 0.13, 0.12, 0.13, 0.09, 0.03, 0.08, 0.19, 0.06, 0.08, 0.08, 0.0, 0.0, 0.01, 0.01, 0.01, 0.05, 0.59, 0.59, 0.0, 0.41, 0.02, 0.13, 0.13], "other_optical_frequencies_cm-1": [49, 51, 73, 138, 140, 151, 191, 199, 207, 212, 218, 264, 276, 296, 300, 330, 373, 382, 384, 422, 446, 446, 464, 485], "highest_polar_longitudinal_frequency_cm-1": 555}, "ground_state": {"method": "r²SCAN+U", "program": "dft", "energy_above_hull_meV_per_atom": 35, "magnetic_order": "antiferromagnetic"}, "notes_on_the_results": {"notes": ["Of the 3.61 that the ions add to the mean permittivity, 0.59 comes from the vibration at 383 cm⁻¹ (kinetic energy 69% F, 18% Ni and 13% Co), 0.59 from that at 387 cm⁻¹ (70% F, 19% Ni and 11% Co) and 0.46 from that at 90 cm⁻¹ (52% Ag and 43% F). The polar vibrations' mean frequency, weighted by what each adds and taken over inverse squares, is 164 cm⁻¹. That leaves out those under 90 cm⁻¹, which together add only 0.08.", "The lowest optical vibration's kinetic energy is 49% F, 27% Ni and 23% Co, and the highest one's 60% F and 33% Co.", "Where the gap without exact exchange is narrow or closed, as it is here, HSE06's electronic permittivity can be far off.", "The structure's symmetry forbids piezoelectricity.", "A comparison in PBEsol, with a U of 3.32 eV on Co and 6.2 eV on Ni, on the crystal relaxed again, gave no result. In PBEsol+U the least direct gap is only 0.25 eV, under our limit of 0.3 eV, below which the response to a field may not be converged. That relaxation, and any run in PBEsol with phonons or Berry phases, count in this record's times, but not in its values.", "The remaining notes are on the crystal's structure and ground state.", "The crystal's relaxation began in space group P-31c with 18 atoms in the primitive cell, and didn't keep that symmetry."]}, "run_times": {"this_property": ["r²SCAN+U finite-difference Γ-point phonons with their ground state (36 atoms, 90 k-points, spin-polarised): 52 min on 16 vCPUs (AMD EPYC).", "r²SCAN+U single point with Berry-phase polarisation, 28 runs (36 atoms, 112 k-points, spin-polarised): 42 s to 9.9 min each on 16 vCPUs, summing to 99 min.", "HSE06 single point (36 atoms, 20 k-points, spin-polarised): 34 min on 16 vCPUs (Intel Xeon).", "HSE06 DFPT permittivity and Born charges with their ground state, stopped by an error (36 atoms, 20 k-points, spin-polarised): 51 min on 32 vCPUs (Intel Xeon).", "HSE06 DFPT permittivity and Born charges with their ground state (36 atoms, 20 k-points, spin-polarised): 4.3 h on 32 vCPUs (Intel Xeon).", "PBEsol+U single point, 2 runs (36 atoms, 24 k-points, spin-polarised): 45 to 61 s each on 4 vCPUs (Intel Xeon).", "PBEsol+U single point, 2 runs (36 atoms, spin-polarised): 31 s (90 k-points) and 1.9 min (96 k-points) on 16 vCPUs.", "PBEsol+U search for the lowest filling of the orbitals (36 atoms, 6 k-points, spin-polarised, light settings): 6.6 min on 4 vCPUs (Intel Xeon).", "PBEsol+U relaxation (36 atoms, 54 k-points, spin-polarised, 8 steps): 47 s on 16 vCPUs (AMD EPYC).", "PBEsol+U single point with band energies, 2 runs (36 atoms, 90 k-points, spin-polarised): 32 s (bands at 22 k-points) and 53 s (bands at 115 k-points) on 16 vCPUs.", "Together these used 215 vCPU-hours."]}}